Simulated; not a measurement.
{"reaction": "[Ba(H₂O)₉]²⁺ + HO₂⁻ ⇌ [Ba(HO₂)(H₂O)₈]⁺ + H₂O", "what": "Binding of HO₂⁻, to give Ba(II) with 1 × peroxide, at a net charge of +1", "ligand": {"name": "peroxide", "as_a_neutral_molecule": "H₂O₂", "SMILES_without_its_movable_protons,_and_with_its_donors_numbered": "[O-:1][O-:2]"}, "about": "An equilibrium in water at 25 °C and infinite dilution, of the sort that decides what wet etches, cleans and polishes dissolve and keep in solution. A complex here has one central atom, and is given in its lowest form found, with whatever number of bound waters that has. Ions and ligands are crossed to fill series, so many of these species would really precipitate, polymerise or react further, or form too slowly to be seen, and none of that is considered.", "series": ["Binding of HO₂⁻, to give M(II) with 1 × peroxide, at a net charge of +1", "Binding of L, with a charge of −1, to give Ba(II) with 1 × L, at a net charge of +1", "Binding of HO₂⁻, to give Ba(II) with n × peroxide, at a net charge of +2 − n"], "method": {"solvent": "There are two models of the water, both inside a continuum. The fuller one gives each solute 12 explicit outer waters, beyond any that are bound to its centre. The other has no outer waters. The continuum has no hydrogen bonds, and hydrates small or highly charged ions too weakly, so without outer waters a reaction that neutralises charge is often too favourable by many powers of ten.", "structures": "The learned potential OrbMol-v2, with a cheap continuum and corrections from DFT, searched the number of bound waters, the donors, the protons' places, the shape and the conformation. The lowest forms were then relaxed in B3LYP-D4 by PySCF, in C-PCM water with SMD's radii, with def2-SVP on H to F, def2-TZVP on heavier atoms (less the main groups' f functions), and diffuse functions on N, chalcogens and halogens. They were ranked by their free energy in ωB97M-V, the main method, less 8 kJ/mol for each bound water, which is our estimate of its gain from outer waters. The lowest was given outer waters, as were any close second and any likely form with one or two more bound waters, which may last only among outer ones. The lowest of those was then taken, by that method and the potential's vibrations, or by DFT's own where those were in doubt. It's used in every method. The model with no outer waters uses the form from which that cluster was begun, which needn't be its own lowest. Except under its clusters, a species is described below as it is with no outer waters.", "outer_waters": "The learned potential searched about 250 arrangements of the outer waters on that form, and B3LYP-D4 relaxed the whole of the likeliest cluster in which the solute keeps its protons and ligands. Its vibrations are from one-sided differences of DFT's forces, less the potential's estimate of their anharmonic error. A solute X has the chemical potential of X(H₂O)₁₂, less that of (H₂O)₁₂ at a twelfth of the liquid's concentration. One minimum so stands for the liquid's many arrangements. Bound waters may come off as it relaxes, which leaves more than 12 outer ones, and those further ones are subtracted at water's own chemical potential. The solute's conformation isn't searched again among the waters, so it may keep an inner hydrogen bond that they would really open. A free ligand, or an ion with only water's ligands, usually has the mean of two or three independent searches. Any CCSD(T) value with outer waters is ωB97M-V's, plus what CCSD(T) changes in the reaction without them, in which each proton is for this counted as H₃O⁺ less H₂O. There is none if a species has another form among the waters.", "free_energies": "All methods share the terms for nuclear motion: a rigid rotor with B3LYP-D4's unscaled harmonic vibrations, from differences of its forces, with Grimme's free-rotor entropy for modes under about 100 cm⁻¹. Small imaginary wavenumbers, which waters' nearly free turns often give, count as real. The terms include the spin's multiplicity and the symmetry number, which for a complex and its clusters is that of its donors on the nearest ideal polyhedron, halved if it's chiral and its ligand isn't. A linear complex has the whole molecule's, if that is larger. Other forms, conformers and orbital degeneracy aren't counted. Solutes are at 1 mol/L, and water is the pure liquid.", "energies": "Final energies are single points by PySCF, in the def2-TZVPD basis with density fitting, in SMD's continuum of water at 25 °C, with SMD18's radii for Br and I and at least 2 Å for each metal. Elements past Kr have def2's scalar-relativistic core potentials, and there is no other relativity, no spin–orbit coupling and no counterpoise correction. The second continuum is C-PCM, with 1.2 times the van der Waals radii (1.32 Å for H, and at least 2.4 Å for metals) and no surface tensions. The values in a vacuum are on the same structures. There most ions with two or more negative charges don't bind their last electrons, which only the basis holds in. Ba's radius in SMD is set to 2.68 Å, from Mantina and colleagues (doi:10.1021/jp8111556), in place of PySCF's default of 2.49 Å.", "water": "With outer waters, a water molecule's chemical potential is the step from (H₂O)₁₂ to (H₂O)₁₃, by the means of about 16 searches of each. Without them, it's that of one molecule in the continuum, at 55.34 mol/L.", "properties": "Charges, spins and Wiberg's bond orders are of ωB97M-V's orbitals in SMD, in intrinsic atomic orbitals that are built on the free atoms' Hartree–Fock orbitals. The frontier levels are that calculation's too, where the lowest empty one is often a diffuse state, and the dipole is about the centre of mass.", "tests": "Of 464 species that were searched again with twice the starts, 13 came out over 14 kJ/mol lower with outer waters, which is 2.5 powers of ten in a constant, and 13 as much higher. The largest fall was 25 kJ/mol. Of 925 searches of outer waters on ions that had several, 1 ended over 25 kJ/mol above their middle one, or the lower of two. Such a stray is left out, but wouldn't be noticed in a complex with a ligand, which nearly always has only one. In 189 reactions with no outer waters, ωB97M-V/def2-QZVPPD was 2.9 kJ/mol from the main method on average (4.2% of their free energies' mean size). In 189 reactions with no outer waters, ωB97M-V by Psi4 was 0.9 kJ/mol from the main method on average (1.3% of their free energies' mean size).", "runs": "The runs below include those on rival forms, whose warnings needn't apply to the forms that are used."}, "results": [{"model": "with 12 outer waters", "equation": "[Ba(H₂O)₉]²⁺ + HO₂⁻ ⇌ [Ba(HO₂)(H₂O)₈]⁺ + H₂O", "known_error": "Against 553 binding constants that were measured, or follow from measured constants, ωB97M-V's values with 12 outer waters were 2.5 powers of ten off on average (50% of their mean size), with a mean error of +1.8. The other methods' average misses were: PBE0-D3(BJ) 3.3, r²SCAN-D4 2.9, CCSD(T) 2.5 (on 131). Between like-charged cases that differ only in the ion or the ligand, the 2741 changes were off by 67% of their measured mean size, and 92% of the 1754 of a power of ten or more had the right sign. Within one oxidation state, the 2708 changes were off by 67% of their measured mean size, and 92% of the 1736 of a power of ten or more had the right sign. The check of ωB97M-V, whose marks were 2 powers of ten, 50% and 85%, was missed. For the 172 with a ligand that we class, like this one, as binding by two donors, the mean error was +2.3, with a standard deviation of 1.8. For the 137 with this case's charges, the mean error was +1.3, with a standard deviation of 2.0. For the 10 with this ion, the mean error was +0.8, with a standard deviation of 3.5. Too few have this ligand to give an error for those.", "scatter": "Independent searches of one solute's outer waters scatter by about 6 kJ/mol, which here is a standard deviation of about 1.4 in the value.", "log₁₀ K of binding": {"ωB97M-V": 0.5, "PBE0-D3(BJ)": 1.0, "r²SCAN-D4": 0.5}, "agreement": "The 3 methods agree in sign, and span 0.5. They share the structures and the model of the water, whose errors aren't in that spread."}, {"model": "with no outer waters", "equation": "[Ba(H₂O)₉]²⁺ + HO₂⁻ ⇌ [Ba(HO₂)(H₂O)₈]⁺ + H₂O", "known_error": "Against 553 binding constants that were measured, or follow from measured constants, ωB97M-V's values with no outer waters were 9.3 powers of ten off on average (185% of their mean size), with a mean error of +9.3. The other methods' average misses were: PBE0-D3(BJ) 10.0, r²SCAN-D4 10.1, LC-ωPBE-D3(BJ) 10.4, CCSD(T) 9.1 (on 188). Between like-charged cases that differ only in the ion or the ligand, the 2741 changes were off by 121% of their measured mean size, and 93% of the 1754 of a power of ten or more had the right sign. Within one oxidation state, the 2708 changes were off by 120% of their measured mean size, and 93% of the 1736 of a power of ten or more had the right sign. The check of ωB97M-V, whose marks were 2 powers of ten, 50% and 85%, was missed. For the 172 with a ligand that we class, like this one, as binding by two donors, the mean error was +9.8, with a standard deviation of 4.6. For the 137 with this case's charges, the mean error was +7.7, with a standard deviation of 4.2. For the 10 with this ion, the mean error was +4.3, with a standard deviation of 5.2. Too few have this ligand to give an error for those.", "log₁₀ K of binding": {"ωB97M-V": 4.5, "PBE0-D3(BJ)": 5.7, "r²SCAN-D4": 6.6, "LC-ωPBE-D3(BJ)": 4.4}, "agreement": "The 4 methods agree in sign, and span 2.2, or 49% of ωB97M-V's value. They share the structures and the model of the water, whose errors aren't in that spread.", "in_another_continuum": {"ωB97M-V in C-PCM": 9.7}}], "free_energy's_parts_kJ_per_mol": {"ωB97M-V energy in a vacuum": -791.3, "ωB97M-V SMD solvation": 731.6, "B3LYP-D4 nuclear motion, with spin and symmetry": 33.9, "total with no outer waters": -25.9, "ωB97M-V change to the model with outer waters": 23.3, "total with 12 outer waters": -2.6}, "species": [{"species": "[Ba(H₂O)₉]²⁺", "spin": "singlet", "coordination_number": 9, "shape": "tricapped trigonal prismatic", "bonds_to_the_centre": [{"donor": "H₂O", "B3LYP-D4_lengths_Å": [2.837, 2.84, 2.84, 2.843, 2.843, 2.843, 2.853, 2.855, 2.857], "ωB97M-V_bond_orders": [0.04, 0.04, 0.04, 0.04, 0.04, 0.04, 0.04, 0.04, 0.04]}], "ωB97M-V_charges_e": {"Ba": 1.83, "H₂O, on average": 0.02}, "most_positive_proton": {"on": "O", "ωB97M-V_charge_e": 0.421, "B3LYP-D4_bond_length_Å": 0.969}, "ωB97M-V_levels_eV": {"highest filled": -11.929, "lowest empty": 0.195}, "ωB97M-V_dipole_D": 3.7, "ωB97M-V_SMD_solvation_energy_kJ_per_mol": -777.5, "B3LYP-D4_zero_point_energy_kJ_per_mol": 541.3, "B3LYP-D4_symmetric_stretch_of_the_bonds_to_the_centre_cm⁻¹": 205, "symmetry_number": 6, "searched": {"relaxations by the learned potential": 132, "constitutions ranked by DFT": 6, "forms that DFT began to relax": 6}, "other_forms": [{"form": "[Ba(H₂O)₈]²⁺", "spin": "singlet", "shape": "square antiprismatic", "donors": {"H₂O": 8}, "free_energy_above_it_with_no_outer_waters_kJ_per_mol": {"ωB97M-V": -0.6, "PBE0-D3(BJ)": -3.5, "r²SCAN-D4": 1.4, "LC-ωPBE-D3(BJ)": -4.7}}, {"form": "[Ba(H₂O)₇]²⁺", "spin": "singlet", "shape": "capped trigonal prismatic", "donors": {"H₂O": 7}, "free_energy_above_it_with_no_outer_waters_kJ_per_mol": {"ωB97M-V": 2.5, "PBE0-D3(BJ)": -2.9, "r²SCAN-D4": 5.3, "LC-ωPBE-D3(BJ)": -4.9}}], "forms_compared_with_outer_waters": {"about": "Each is from its own search, and as DFT left it. Their free energies are by ωB97M-V and the learned potential's vibrations, and are unsure by about 10 kJ/mol. ", "forms": [{"form": "[Ba(H₂O)₉]²⁺", "spin": "singlet", "shape": "capped square antiprismatic", "donors": {"H₂O": 9}, "free_energy_kJ_per_mol": 0}, {"form": "[Ba(H₂O)₈]²⁺", "spin": "singlet", "shape": "square antiprismatic", "donors": {"H₂O": 8}, "free_energy_kJ_per_mol": 4}]}, "its_clusters_with_outer_waters": [{"hydrogen_bonds_given_to_the_outer_waters": 17, "hydrogen_bonds_taken_from_them": 6, "ωB97M-V_charge_on_them_e": 0.55, "B3LYP-D4_bonds_to_the_centre_Å": {"H₂O": [2.805, 2.842, 2.847, 2.872, 2.889, 2.909, 2.936, 2.967, 2.967]}, "ωB97M-V_chemical_potential_less_that_with_no_outer_waters_kJ_per_mol": 20.3}, {"hydrogen_bonds_given_to_the_outer_waters": 15, "hydrogen_bonds_taken_from_them": 7, "ωB97M-V_charge_on_them_e": 0.37, "B3LYP-D4_bonds_to_the_centre_Å": {"H₂O": [2.824, 2.869, 2.894, 2.898, 2.91, 2.918, 2.924, 2.926, 2.927]}, "ωB97M-V_chemical_potential_less_that_with_no_outer_waters_kJ_per_mol": 21.2}]}, {"species": "HO₂⁻", "spin": "singlet", "the_ligands'_movable_protons_are_on": {"O": 1}, "most_positive_proton": {"on": "O", "ωB97M-V_charge_e": 0.394, "B3LYP-D4_bond_length_Å": 0.971}, "ωB97M-V_most_negative_donor's_charge_e": -0.85, "ωB97M-V_levels_eV": {"highest filled": -8.121, "lowest empty": 1.699}, "ωB97M-V_dipole_D": 3.72, "ωB97M-V_SMD_solvation_energy_kJ_per_mol": -365.7, "B3LYP-D4_zero_point_energy_kJ_per_mol": 34.9, "symmetry_number": 1, "searched": {"relaxations by the learned potential": 88, "constitutions ranked by DFT": 1, "forms that DFT began to relax": 3}, "its_clusters_with_outer_waters": [{"hydrogen_bonds_given_to_the_outer_waters": 1, "hydrogen_bonds_taken_from_them": 5, "ωB97M-V_charge_on_them_e": -0.4, "ωB97M-V_chemical_potential_less_that_with_no_outer_waters_kJ_per_mol": -34.4}, {"hydrogen_bonds_given_to_the_outer_waters": 1, "hydrogen_bonds_taken_from_them": 5, "ωB97M-V_charge_on_them_e": -0.4, "ωB97M-V_chemical_potential_less_that_with_no_outer_waters_kJ_per_mol": -32.3}, {"hydrogen_bonds_given_to_the_outer_waters": 1, "hydrogen_bonds_taken_from_them": 4, "ωB97M-V_charge_on_them_e": -0.36, "ωB97M-V_chemical_potential_less_that_with_no_outer_waters_kJ_per_mol": -36.6}]}, {"species": "[Ba(HO₂)(H₂O)₈]⁺", "spin": "singlet", "coordination_number": 9, "shape": "capped square antiprismatic", "bonds_to_the_centre": [{"donor": "OH of HO₂", "B3LYP-D4_lengths_Å": [2.907], "ωB97M-V_bond_orders": [0.04]}, {"donor": "H₂O", "B3LYP-D4_lengths_Å": [2.818, 2.832, 2.833, 2.836, 2.86, 2.863, 2.871, 2.899], "ωB97M-V_bond_orders": [0.04, 0.04, 0.04, 0.04, 0.04, 0.04, 0.04, 0.03]}], "ωB97M-V_charges_e": {"Ba": 1.82, "HO₂": -0.73, "H₂O, on average": -0.01}, "the_ligands'_movable_protons_are_on": {"O, bound to the centre": 1}, "most_positive_proton": {"on": "O", "ωB97M-V_charge_e": 0.422, "B3LYP-D4_bond_length_Å": 0.97}, "ωB97M-V_levels_eV": {"highest filled": -9.022, "lowest empty": 0.281}, "ωB97M-V_dipole_D": 18.76, "ωB97M-V_SMD_solvation_energy_kJ_per_mol": -380.8, "B3LYP-D4_zero_point_energy_kJ_per_mol": 529.8, "symmetry_number": 1, "searched": {"relaxations by the learned potential": 132, "constitutions ranked by DFT": 17, "forms that DFT began to relax": 6}, "other_forms": [{"form": "[Ba(H₂O₂)(OH)(H₂O)₇]⁺", "spin": "singlet", "shape": "capped square antiprismatic", "donors": {"OH of H₂O₂": 1, "H₂O": 7, "OH": 1}, "the_ligands'_movable_protons_are_on": {"O, bound to the centre": 1, "O": 1}, "free_energy_above_it_with_no_outer_waters_kJ_per_mol": {"ωB97M-V": 2.5, "PBE0-D3(BJ)": -0.1, "r²SCAN-D4": 1.1, "LC-ωPBE-D3(BJ)": 0.0}}, {"form": "[Ba(HO₂)(H₂O)₈]⁺", "spin": "singlet", "shape": "capped square antiprismatic", "donors": {"O of HO₂": 1, "H₂O": 8}, "the_ligands'_movable_protons_are_on": {"O": 1}, "free_energy_above_it_with_no_outer_waters_kJ_per_mol": {"ωB97M-V": 2.7, "PBE0-D3(BJ)": 5.4, "r²SCAN-D4": 5.2, "LC-ωPBE-D3(BJ)": 4.7}}], "B3LYP-D4_harmonic_wavenumbers_cm⁻¹": "63i 19 32 37 43 46 50 51 58 59 64 68 74 82 86 89 106 110 118 126 147 151 159 160 166 172 176 183 190 192 202 206 209 212 231 249 271 278 286 294 305 312 314 319 322 348 490 549 569 890 928 1060 1255 1562 1572 1574 1577 1578 1581 1592 1629 2788 2943 3699 3751 3768 3768 3768 3770 3771 3822 3822 3830 3844 3846 3846 3848 3851", "B3LYP-D4_atoms_Å": "Ba 0.000 0.000 0.000; O 3.012 0.364 -1.844; O 2.344 -0.895 -1.467; O -0.293 -2.682 -0.865; O 1.453 -1.611 1.880; O 0.650 1.272 -2.481; O -2.178 -1.109 1.429; O 0.272 0.814 2.769; O -2.291 0.074 -1.670; O 2.382 1.536 0.375; O -1.263 2.496 0.341; H 3.027 -1.365 -0.961; H -1.139 -3.031 -1.186; H 0.371 -3.055 -1.466; H 1.237 -2.520 2.137; H 1.216 -1.061 2.649; H 0.609 2.237 -2.542; H 1.631 1.046 -2.377; H -2.838 -0.549 1.868; H -2.040 -1.848 2.042; H -0.491 0.889 3.363; H 0.828 1.580 2.982; H -2.189 0.224 -2.623; H -3.023 -0.558 -1.597; H 2.786 1.146 -0.473; H 2.996 1.311 1.090; H -2.079 2.766 -0.107; H -1.251 3.003 1.168", "forms_compared_with_outer_waters": {"about": "Each is from its own search, and as DFT left it. Their free energies are by ωB97M-V and the learned potential's vibrations, and are unsure by about 10 kJ/mol. ", "forms": [{"form": "[Ba(HO₂)(H₂O)₈]⁺", "spin": "singlet", "shape": "capped square antiprismatic", "donors": {"OH of HO₂": 1, "H₂O": 8}, "the_ligands'_movable_protons_are_on": {"O, bound to the centre": 1}, "free_energy_kJ_per_mol": 0}, {"form": "[Ba(H₂O₂)(OH)(H₂O)₆]⁺", "spin": "singlet", "shape": "dodecahedral", "donors": {"OH of H₂O₂": 1, "H₂O": 6, "OH": 1}, "the_ligands'_movable_protons_are_on": {"O, bound to the centre": 1, "O": 1}, "free_energy_kJ_per_mol": 14}]}, "its_clusters_with_outer_waters": [{"hydrogen_bonds_given_to_the_outer_waters": 14, "hydrogen_bonds_taken_from_them": 8, "ωB97M-V_charge_on_them_e": 0.21, "B3LYP-D4_bonds_to_the_centre_Å": {"OH of HO₂": [2.83], "H₂O": [2.836, 2.852, 2.885, 2.901, 2.902, 2.904, 2.926, 2.933]}, "ωB97M-V_chemical_potential_less_that_with_no_outer_waters_kJ_per_mol": 0.6}], "the_first_cluster's_B3LYP-D4_atoms_Å": "Ba 0.000 0.000 0.000; O 3.253 0.378 -1.349; O 2.626 -0.784 -0.706; O -0.005 -2.649 -1.058; O 1.141 -1.673 2.079; O 0.914 0.681 -2.597; O -2.174 -1.393 1.285; O -0.615 1.357 2.493; O -2.423 0.115 -1.591; O 2.213 1.802 0.646; O -0.981 2.729 -0.436; H 3.231 -1.010 0.036; H -0.765 -2.961 -1.608; H 0.796 -2.857 -1.597; H 0.601 -2.496 2.063; H 1.023 -1.253 2.960; H 0.668 1.603 -2.828; H 1.863 0.705 -2.287; H -2.633 -0.768 1.890; H -1.858 -2.148 1.810; H -1.592 1.318 2.611; H -0.371 2.298 2.384; H -2.367 0.299 -2.540; H -2.988 -0.689 -1.499; H 2.738 1.434 -0.123; H 2.678 1.498 1.463; H -1.943 2.728 -0.246; H -0.561 3.290 0.254; O 3.797 -1.544 1.654; H 2.859 -1.782 1.875; H 4.331 -2.334 1.822; O -3.644 2.001 -0.024; H -3.364 1.314 -0.678; H -4.456 2.396 -0.374; O -0.497 -3.770 1.421; H -0.286 -3.540 0.483; H -0.223 -4.692 1.537; O -3.305 0.843 2.429; H -3.581 1.295 1.593; H -4.007 1.004 3.077; O -3.759 -2.121 -0.783; H -3.285 -1.947 0.070; H -4.706 -2.138 -0.580; O 3.861 -1.184 -3.383; H 3.686 -0.505 -2.659; H 3.583 -0.755 -4.206; O 1.019 0.073 4.193; H 0.340 0.605 3.702; H 0.733 0.041 5.118; O 2.191 -3.262 -2.634; H 1.941 -3.734 -3.442; H 2.766 -2.515 -2.938; O -0.043 3.294 -2.932; H -0.476 3.175 -2.050; H -0.772 3.358 -3.567; O 3.412 0.892 2.980; H 3.725 0.039 2.610; H 2.626 0.644 3.515; O -2.180 -3.518 -2.509; H -2.863 -3.131 -1.913; H -2.284 -4.478 -2.426; O 0.576 3.745 1.579; H 0.938 4.613 1.808; H 1.322 3.210 1.211"}], "run_times": ["a search by a learned potential (OrbMol-v2, with a cheap continuum), with single points and forces by B3LYP-D4 in C-PCM water in PySCF, 2 runs (31 atoms): 397 to 983 s each on 8 vCPUs (AMD EPYC, Intel Xeon).", "relaxation of the likeliest forms by B3LYP-D4 in C-PCM water, in PySCF (31 atoms): 2,583 s on 8 vCPUs (AMD EPYC).", "a search by a learned potential (OrbMol-v2, with a cheap continuum), with single points by B3LYP-D4 in C-PCM water in PySCF, 2 runs (3 atoms): 18 to 51 s each on 8 vCPUs (AMD EPYC).", "relaxation of the likeliest forms by B3LYP-D4 in C-PCM water, in PySCF, 2 runs (3 atoms): 17 to 31 s each on 4 vCPUs (AMD EPYC).", "vibrations by B3LYP-D4 in C-PCM water, in PySCF, 2 runs (3 atoms): 5 to 7 s each on 4 vCPUs (AMD EPYC).", "def2-TZVPD single points in PySCF, in four functionals in SMD water, and in ωB97M-V also in C-PCM and a vacuum, 10 runs (3 to 31 atoms): 11 to 1,508 s each on 4 vCPUs (AMD EPYC, Intel Xeon).", "vibrations by B3LYP-D4 in C-PCM water, in PySCF, 6 runs (22 to 28 atoms): 326 to 1,404 s each on 16 vCPUs (AMD EPYC, Intel Xeon).", "a search of outer waters by a learned potential (OrbMol-v2, with a cheap continuum), 9 runs (39 to 64 atoms): 526 to 1,365 s each on 32 vCPUs (AMD EPYC, Intel Xeon).", "relaxation with outer waters by B3LYP-D4 in C-PCM water, in PySCF, 7 runs (39 to 64 atoms): 289 to 1,693 s each on 16 vCPUs (AMD EPYC, Intel Xeon).", "def2-TZVPD single points in PySCF, in three functionals in SMD water, 6 runs (61 to 64 atoms): 760 to 1,557 s each on 32 vCPUs (AMD EPYC, Intel Xeon).", "vibrations with outer waters by B3LYP-D4 in C-PCM water, in PySCF, 12 runs (39 to 64 atoms): 663 to 4,805 s each on 32 vCPUs (AMD EPYC, Intel Xeon).", "def2-TZVPD single points in PySCF, in three functionals in SMD water, 3 runs (39 atoms): 1,070 to 1,214 s each on 8 vCPUs (AMD EPYC).", "relaxation of the likeliest forms by B3LYP-D4 in C-PCM water, in PySCF (31 atoms): 1,164 s on 16 vCPUs (AMD EPYC).", "relaxation with outer waters by B3LYP-D4 in C-PCM water, in PySCF, 2 runs (64 atoms): 1,263 to 1,656 s each on 32 vCPUs (AMD EPYC)."]}